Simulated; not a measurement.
{"formula": "CaNi8In3", "space_group": "R3m", "property": "Bader charges", "method": {"name": "r²SCAN, with Bader's analysis of the density", "program": "our DFT code", "known_error": "In our tests on over 100 crystals, our DFT code's and VASP's mean charges of an element differed by 0.01 e in the median, and by about 0.3 e at most, in perchlorates, where our DFT code's match a calculation with all the electrons."}, "notes": ["Sites are numbered by element in the order of the structure's list, and are given only where an element's atoms differ by 0.05 e or more.", "A Bader charge is not an oxidation state: in a salt it's usually smaller, and in an alloy it also counts how the atoms share the space.", "Our own script averages the atoms' charges, and gives any maximum of the density on a bond between two like atoms of a non-metal or metalloid to those atoms.", "Electrons between the atoms, as in an electride, count as an atom's unless the density has a maximum there."], "caution": "The crystal's structure or ground state is in some doubt; see the notes after the results.", "values": {"mean_charges_e": {"Ca": 1.26, "Ni": -0.34, "In": 0.47}, "charges_of_unlike_sites_e": {"Ni1": -0.27, "Ni2": -0.4, "Ni3": -0.33, "Ni4": -0.34, "In1": 0.35, "In2": 0.58, "In3": 0.5}, "mean_basin_volumes_Å3": {"Ca": 11.4, "Ni": 13.2, "In": 16.7}}, "structure": {"cell": {"a": 4.894, "c": 24.122}, "sites": [["Ca", "3a", 0, 0, 0], ["Ni", "3a", 0, 0, 0.1872], ["Ni", "3a", 0, 0, 0.6877], ["Ni", "9b", 0.1645, 0.8355, 0.7724], ["Ni", "9b", 0.1677, 0.8323, 0.2685], ["In", "3a", 0, 0, 0.3756], ["In", "3a", 0, 0, 0.4995], ["In", "3a", 0, 0, 0.8751]], "relaxed_in": "r²SCAN", "starting_structure": "a calculated one from the Alexandria database"}, "ground_state": {"method": "r²SCAN", "program": "our DFT code", "energy_above_hull_meV_per_atom": 97, "magnetic_order": "antiferromagnetic", "kind_of_order_is_decided_in_this_method": false}, "notes_on_the_results": {"notes": ["The remaining notes are on the crystal's structure and ground state.", "The magnetic order is undecided, since the lowest states are too close to rank with confidence. DFT often gives a metal weak moments that the real one lacks, so this one's may not be real."]}, "run_times": {"this_property": ["Our DFT code, r²SCAN single point with Bader charges (24 atoms, 289 k-points, spin-polarised): 93 s on 16 vCPUs (AMD EPYC)."]}}